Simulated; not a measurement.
{"material": "amorphous Ge₂₇Se₂₆Te₂₆S₂₁", "nominal_atomic_percent": {"Ge": 27.0, "S": 21.0, "Se": 26.0, "Te": 26.0}, "how_its_cells_were_made": "A learned potential (a NEP) cooled 6 melts of about 100 atoms (starting temperature 1200 K) at 0.7 K/ps, under 0.3 GPa, and another, PET-MAD, annealed them. VASP, in r²SCAN+rVV10 without spin, then relaxed each glass's atoms and volume at 0 K. The melts were cooled under a load, which was chosen to bring six trial glasses near their measured densities. So fast a quench leaves more disorder than a real glass has, and the composition may really crystallise or unmix.", "cells": 6, "density": {"method": "The volume that VASP's r²SCAN+rVV10 gave after the learned potential's quench.", "known_error": "It was about 4% under the measured density in 32 chalcogenide glasses and films.", "g_per_cm3": 4.27}, "thermal_conductivity": {"method": "Calculated by the harmonic theory of Allen and Feldman, in r²SCAN+rVV10 without spin, by our plane-wave PAW DFT code. That relaxed each cell's atoms again at its volume, to 0.003 eV/Å, and found its force constants by perturbation theory, at 300 eV and Γ. They were interpolated to 4×4×4 wavevectors, with the long-ranged forces of the Born charges. Those forces are left out in cell 6, where the filled and empty levels at that k-point, which may be a defect's, lie within 0.5 eV, and the levels there are smeared by 0.05 eV. A mode's diffusivity sums its couplings to the others by the heat flux, and we gave that sum's delta function a Gaussian's standard deviation of 0.42 to 0.44 meV, which is four spacings of the lower half of the modes. The modes have Bose–Einstein statistics, and the structure is frozen at every temperature. Anharmonicity, the long free paths of sound waves, any electrons' heat and a film's interfaces are left out.", "known_error": "It usually reads low, and it failed its check on changes. For about 35 chalcogenide glasses and films at room temperature, it gave a median of about 0.75 of the measured value, and 0.6 to 1.15 for eight in ten. Most bulk selenides read about 0.7, as did Ge₂Sb₂Te₅, the best-measured film, while one laboratory's films and two Te-rich glasses mostly read high. It followed the changes among bulk Ge–Ga–Se glasses, but among like tellurides it did worse than assuming none. Other temperatures are unchecked, and many such glasses soften or crystallise below 600 K.", "numerical_tests": "In tests on about ten chalcogenide cells, another k-point moved the value at 300 K by up to 4%, and the recommended 500 eV by about 1% at most. Leaving out the Born charges' forces lowered it by 2 to 6%. VASP's force constants, with our own sum, gave 7% more in one cell. Twice the atoms moved GeSe₂'s by −1 ± 3%.", "at_300_k_w_per_m_k": 0.129, "its_standard_error_over_the_cells": 0.003, "by_cell_at_300_k_w_per_m_k": {"1": 0.131, "2": 0.138, "3": 0.12, "4": 0.127, "5": 0.124, "6": 0.137}, "thermal_diffusivity_at_300_k_mm2_per_s": 0.104, "by_temperature_w_per_m_k": {"100 K": 0.117, "150 K": 0.124, "200 K": 0.127, "250 K": 0.128, "300 K": 0.129, "400 K": 0.13, "500 K": 0.131, "600 K": 0.131}}, "minimum_thermal_conductivity": {"method": "Cahill and Pohl's formula, for comparison, with the speeds of sound from Voigt's averages of VASP's r²SCAN+rVV10 elastic constants. For those a learned potential proposed how the ions follow a strain.", "known_error": "It reads high. For about 35 chalcogenides, the value at 300 K was a median 1.3 times the measured one, and 1.1 to 2.1 for eight in ten. Such cells' Young's moduli average about 14% under the measured ones, so the speeds are probably a little low.", "longitudinal_and_transverse_speeds_km_per_s": [2.33, 1.31], "at_300_k_w_per_m_k": 0.27, "at_high_temperature_w_per_m_k": 0.28}, "thermodynamics": {"method": "Our harmonic sums over the same r²SCAN+rVV10 modes of our DFT code, at constant volume.", "known_error": "They weren't checked against measurements. They leave out anharmonicity, expansion, the glass transition and the configurational entropy.", "heat_capacity_j_per_g_k": {"100 K": 0.204, "150 K": 0.247, "200 K": 0.27, "250 K": 0.283, "300 K": 0.291, "400 K": 0.299, "500 K": 0.304, "600 K": 0.306}, "vibrational_entropy_at_300_k_j_per_k_and_mole_of_atoms": 39.6, "zero_point_energy_mev_per_atom": 30.0}, "vibrations": {"method": "Our sums over the same harmonic r²SCAN+rVV10 modes and Allen–Feldman diffusivities of our DFT code, with the cells pooled. A participation ratio is 1 where all atoms share a mode's energy equally.", "known_error": "They weren't checked against measurements. In four cells of various glasses, VASP's wavenumbers agreed within about 5 cm⁻¹ (root mean square). So small a cell describes the lowest band poorly, and overstates a localised mode's participation ratio.", "columns": ["per cent of the modes", "their mean diffusivity in mm²/s", "per cent of the conductivity at 300 K", "their mean participation ratio at Γ", "per cent of the infrared intensity at Γ, by the Born charges of cells 1, 2, 3, 4 and 5"], "by_wavenumber_per_cm": {"0 to 50": [16.0, 0.286, 47.1, 0.34, 1.4], "50 to 100": [24.9, 0.14, 35.3, 0.38, 5.0], "100 to 150": [14.5, 0.068, 9.9, 0.27, 6.0], "150 to 200": [11.3, 0.023, 2.5, 0.13, 5.0], "200 to 250": [9.6, 0.016, 1.5, 0.09, 15.9], "250 to 300": [8.3, 0.022, 1.6, 0.1, 16.4], "300 to 350": [5.3, 0.012, 0.5, 0.06, 17.0], "350 to 400": [7.9, 0.022, 1.4, 0.08, 28.7], "400 to 450": [2.2, 0.007, 0.1, 0.04, 4.8], "450 to 500": [0.1, 0.0, 0.0, 0.02, 0.0]}}, "dielectric_response": {"method": "Perturbation theory in r²SCAN+rVV10 by our DFT code, on one shifted k-point, with the ions' part from the harmonic modes at Γ. One soft mode can dominate that part in a cell, so these are medians over cells 1, 2, 3, 4 and 5.", "known_error": "These weren't checked against measurements, and defect levels in a quenched cell's gap can inflate them. In 99 chalcogenide cells the electronic constant was a median 6% above that of a method in VASP, and the static one 9%. In cells 2 and 5, the program warned that the k-points may be too few for this response.", "electronic_dielectric_constant": 7.66, "static_dielectric_constant": 11.9, "mean_born_charges_e": {"Ge": 2.48, "S": -1.59, "Se": -1.23, "Te": -0.08}}, "run_times": ["r²SCAN+rVV10 relaxation, perturbation theory with a field and Allen–Feldman sums in our DFT code, 5 runs (100 atoms): 924 to 981 s each on 16 vCPUs (AMD EPYC).", "r²SCAN+rVV10 relaxation, perturbation theory and Allen–Feldman sums in our DFT code (100 atoms): 830 s on 16 vCPUs (AMD EPYC)."]}